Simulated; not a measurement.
{"material": "amorphous SiO₂/largely crystalline HfO₂ with an oxide layer of 75% Y and 25% Gd", "family": "dipole layers between amorphous silica and largely crystalline hafnia", "design": {"dopant": "Y", "codopant": "Gd", "share": 25}, "added_cations_1e14_per_cm2": {"Gd": 1.81, "Y": 5.44}, "method": "Learned potentials made this structure. NEP89 quenched the two films, and PET-MAD relaxed them, and then, with every mass set to 25 u, melted the middle of the stack at 5000 K, held it at 3200 K for 4.5 ps, cooled it to 1400 K in 9 ps and then to 100 K, and relaxed it. r²SCAN in VASP at 420 eV (PAW, Γ point, dipole correction) then relaxed it for up to 12 steps, towards 0.12 eV/Å. Atoms tagged 0 stayed where the potentials put them, and those tagged 2 moved as one body. A threshold shift is the vacuum step of a blank, which is the same stack with a layer of HfO₂, less this stack's. The learned potential is poor for open 4f shells, so it melted Y in place of Gd, and only the DFT relaxation tells the two apart. There Gd is trivalent, with its 4f electrons held in the core, so their levels are left out of the gap. Our DFT code has no PAW file of Eu, Gd or Yb with 4f in the core, so VASP calculated these cells. The undoped ones are our DFT code's.", "check_against_measurements": "This method missed its check: for six elements, differences between mean shifts were 0.32 V off, where 0.25 was allowed and predicting no change gives 0.44. That supports a large change's direction, and not its size. The other quantities are unchecked. Measured with Gd alone, in other stacks: about −0.35 V from a cap of unknown dose, though +0.11 V without the gate's silicon overlayer (Caraveo-Frescas et al., Applied Physics Letters, 2012). Measured with Y alone, in other stacks: −0.14 V for 0.1 nm of its oxide, and −0.22 V for 0.7 nm (Zheng et al., IEEE Transactions on Electron Devices, 2022).", "limits": "There is no silicon channel, gate metal or fixed charge, and the layer was put at the interface by hand. The potentials have no explicit long-range electrostatics. PET-MAD's energies favour large dipoles more than r²SCAN's do, so it probably exaggerates differences between layers. The slab's free faces can set its gap. The melt's height is fixed by an assumed volume for each oxide, which the added thickness mostly repeats.", "note": "This is one small glass. Its step scatters from glass to glass by 0.6 to 1.2 V, depending on the layer, so only the mean of many is a prediction. A state's shares are of its weight inside VASP's PAW spheres, and another division would give other shares.", "zero_of_the_shifts": "The blank only adds HfO₂ to HfO₂, which should shift nothing, yet its vacuum step lies 0.26 ± 0.05 V from that of the stack with no layer, for an unknown cause. So the zero of these shifts is unsure by about that much, and those from the blank were mostly more negative than the measured ones.", "threshold_shift_of_all_cells_V": {"mean": -0.417, "standard_error": 0.066, "cells": 128, "mean_from_the_stack_with_no_layer": -0.152}, "r2SCAN": {"vacuum_step_hafnia_less_silica_eV": -1.064, "slab_gap_eV": 4.309, "highest_filled_state_shares": {"Si": 0.0, "O": 0.92, "Hf": 0.05, "Y": 0.02, "Gd": 0.01}, "lowest_empty_state_shares": {"Si": 0.0, "O": 0.14, "Hf": 0.83, "Y": 0.03, "Gd": 0.0}, "threshold_shift_V": -0.63, "largest_force_left_eV_per_angstrom": 0.079, "dopants": {"Gd": {"effective_coordination_number": 4.77, "oxygen_bond_angstrom": 2.252, "share_of_its_oxygens_on_Si": 0.67, "share_of_its_oxygens_on_Hf": 0.33}, "Y": {"effective_coordination_number": 4.99, "oxygen_bond_angstrom": 2.255, "share_of_its_oxygens_on_Si": 0.5, "share_of_its_oxygens_on_Hf": 0.7}}, "Si_O_Si_bridges": 39, "oxygens_on_one_Si": 18, "O_O_bonds": 0}, "structure_from_the_learned_potentials": {"cell_angstrom": [10.5, 10.5, 29.0], "elements": "Si O O O O O Si O O O O O Si Si O Si O O O Si O O O Si O Si Si Si O O Si Si O Si Si Si O O O Si Si O Si O O Si O O O O O Si O Si O O O O Si O Si O Si O O O O O O O O O O O O O O O Hf Hf O O O O O Hf Hf Hf Hf O O O O O O O Hf O Hf Hf O Hf O Hf Hf O O O O O Hf O O O O O O Hf O O O Hf O O Hf Hf O Hf O O Hf O Hf Hf O Hf O O O O O O Hf Hf O Y Y O O O Y O O Gd Y O O O Y O O O Y Gd", "tags": "11011111001111111000010010000111011000100000100000101010101000101110011111122212122121211121221121222221222111211212211212111112221221221112221111111111111111111111", "positions_angstrom": [[9.931, 1.184, 11.48], [1.966, 6.302, 13.157], [5.498, 1.942, 7.61], [7.976, 4.621, 13.522], [6.029, 0.27, 10.446], [2.555, 6.128, 10.556], [1.91, 6.098, 9.083], [3.697, 1.918, 16.658], [8.62, 5.064, 6.51], [3.021, 6.167, 7.816], [9.975, 10.12, 11.224], [10.009, 6.48, 14.081], [5.984, 9.171, 10.652], [5.052, 1.519, 10.956], [5.038, 5.744, 15.666], [1.04, 7.197, 14.133], [7.163, 8.619, 11.717], [2.45, 4.68, 5.607], [6.457, 4.384, 7.839], [3.416, 8.642, 6.071], [3.221, 0.674, 7.25], [8.301, 5.801, 9.008], [1.993, 8.897, 6.867], [6.089, 3.212, 6.788], [1.538, 7.448, 15.609], [8.752, 9.887, 7.132], [2.376, 6.126, 6.302], [6.188, 8.374, 7.622], [5.011, 3.895, 5.784], [3.986, 1.778, 9.736], [2.812, 5.482, 12.022], [4.361, 9.979, 12.726], [9.232, 0.253, 5.833], [9.463, 5.175, 13.214], [3.552, 0.312, 16.602], [0.744, 7.982, 7.394], [3.233, 3.182, 7.603], [9.786, 8.64, 7.305], [1.038, 7.511, 8.929], [7.53, 5.58, 7.626], [8.826, 3.444, 6.411], [0.48, 1.343, 7.45], [0.002, 1.269, 5.891], [3.533, 9.895, 5.041], [0.895, 4.865, 9.005], [3.462, 3.5, 6.004], [7.404, 2.807, 5.94], [4.726, 8.61, 7.004], [8.807, 0.345, 8.452], [3.287, 2.171, 5.097], [0.743, 8.643, 13.375], [3.953, 1.818, 8.152], [8.72, 1.854, 12.219], [2.821, 0.724, 5.644], [2.214, 3.926, 12.108], [9.991, 2.781, 5.484], [4.357, 5.518, 12.275], [9.069, 2.975, 7.953], [6.864, 8.923, 13.388], [6.768, 6.92, 7.204], [9.789, 1.638, 8.511], [0.836, 6.633, 6.464], [1.286, 3.024, 13.061], [7.237, 9.408, 6.958], [4.638, 8.875, 11.533], [10.139, 2.05, 10.033], [0.866, 1.581, 12.276], [3.229, 7.18, 5.39], [1.272, 0.677, 5.13], [9.544, 5.832, 11.711], [5.968, 2.614, 11.615], [6.144, 8.437, 9.246], [3.317, 5.439, 20.194], [9.262, 5.29, 20.293], [0.963, 1.414, 19.531], [10.086, 5.358, 23.91], [2.029, 5.363, 23.949], [7.598, 3.615, 22.141], [1.472, 0.136, 13.946], [0.881, 0.108, 23.53], [9.805, 9.257, 17.506], [10.124, 3.607, 21.953], [2.031, 8.857, 23.949], [8.685, 6.902, 18.358], [4.831, 5.369, 23.891], [9.842, 0.178, 19.255], [3.462, 8.862, 22.415], [10.202, 3.385, 19.797], [2.485, 5.283, 18.072], [1.218, 3.786, 18.543], [4.833, 1.869, 23.893], [0.921, 9.298, 19.576], [10.123, 7.109, 21.953], [4.872, 7.114, 21.932], [0.981, 6.65, 18.588], [3.498, 7.146, 17.92], [8.714, 5.365, 22.437], [3.582, 8.823, 20.333], [8.714, 1.865, 22.437], [0.882, 7.11, 23.532], [7.6, 7.117, 22.142], [6.122, 0.117, 23.525], [4.831, 8.867, 23.889], [4.684, 3.81, 16.144], [0.883, 3.609, 23.532], [2.343, 0.109, 22.131], [4.871, 3.612, 21.936], [2.517, 4.349, 16.288], [5.381, 3.384, 14.335], [8.973, 3.674, 18.232], [6.124, 3.616, 23.524], [7.756, 0.199, 18.379], [2.03, 0.106, 15.933], [7.271, 5.367, 23.954], [3.602, 1.882, 20.283], [2.346, 3.612, 22.134], [10.087, 8.866, 23.909], [7.72, 8.672, 18.285], [9.01, 1.828, 20.253], [2.033, 1.859, 23.949], [10.224, 0.354, 14.695], [6.124, 7.117, 23.521], [6.63, 3.731, 16.852], [5.889, 10.254, 13.393], [4.543, 7.056, 19.767], [7.743, 2.163, 17.645], [8.851, 8.868, 20.157], [3.463, 1.862, 22.417], [7.274, 1.868, 23.959], [7.596, 0.119, 22.143], [4.898, 3.536, 19.871], [7.271, 8.868, 23.955], [3.462, 5.364, 22.417], [2.528, 0.143, 19.913], [2.343, 7.112, 22.13], [8.714, 8.868, 22.435], [6.013, 7.663, 18.459], [4.673, 9.875, 16.047], [5.891, 5.419, 19.991], [4.87, 0.115, 21.936], [10.091, 1.859, 23.906], [10.122, 0.106, 21.95], [10.048, 7.151, 19.814], [8.821, 10.284, 15.922], [6.116, 7.684, 14.053], [7.405, 5.152, 18.529], [1.553, 8.516, 17.466], [3.196, 9.567, 13.693], [7.6, 1.354, 15.691], [6.513, 2.745, 19.212], [9.501, 8.271, 12.115], [1.85, 2.263, 14.371], [3.104, 10.246, 18.075], [5.87, 5.462, 13.664], [9.59, 4.503, 9.938], [8.364, 9.222, 13.865], [9.795, 1.342, 17.353], [4.251, 4.239, 18.141], [1.392, 2.447, 16.669], [7.36, 8.798, 16.35], [10.476, 3.907, 13.423], [3.998, 0.909, 12.076], [5.263, 7.844, 16.257], [7.045, 2.24, 13.539]]}, "structure_after_r2SCAN": {"cell_angstrom": [10.5, 10.5, 29.0], "elements": "Si O O O O O Si O O O O O Si Si O Si O O O Si O O O Si O Si Si Si O O Si Si O Si Si Si O O O Si Si O Si O O Si O O O O O Si O Si O O O O Si O Si O Si O O O O O O O O O O O O O O O Hf Hf O O O O O Hf Hf Hf Hf O O O O O O O Hf O Hf Hf O Hf O Hf Hf O O O O O Hf O O O O O O Hf O O O Hf O O Hf Hf O Hf O O Hf O Hf Hf O Hf O O O O O O Hf Hf O Y Y O O O Y O O Gd Y O O O Y O O O Y Gd", "tags": "11011111001111111000010010000111011000100000100000101010101000101110011111122212122121211121221121222221222111211212211212111112221221221112221111111111111111111111", "positions_angstrom": [[10.092, 1.213, 11.465], [2.161, 6.294, 13.128], [5.498, 1.942, 7.61], [8.185, 4.589, 13.597], [6.136, 0.291, 10.422], [2.633, 6.124, 10.535], [1.93, 6.096, 9.096], [3.926, 1.844, 16.594], [8.62, 5.064, 6.51], [3.021, 6.167, 7.816], [10.113, 10.145, 11.221], [10.226, 6.444, 14.107], [6.089, 9.193, 10.643], [5.172, 1.556, 10.935], [5.271, 5.675, 15.675], [1.241, 7.186, 14.108], [7.282, 8.638, 11.695], [2.45, 4.68, 5.607], [6.457, 4.384, 7.839], [3.416, 8.642, 6.071], [3.221, 0.674, 7.25], [8.318, 5.79, 9.005], [1.993, 8.897, 6.867], [6.089, 3.212, 6.788], [1.787, 7.427, 15.571], [8.752, 9.887, 7.132], [2.376, 6.126, 6.302], [6.188, 8.374, 7.622], [5.011, 3.895, 5.784], [4.059, 1.771, 9.738], [3.003, 5.489, 11.983], [4.493, 10.01, 12.723], [9.232, 0.253, 5.833], [9.639, 5.175, 13.226], [3.736, 0.244, 16.545], [0.744, 7.982, 7.394], [3.233, 3.182, 7.603], [9.786, 8.64, 7.305], [1.052, 7.509, 8.928], [7.53, 5.58, 7.626], [8.826, 3.444, 6.411], [0.48, 1.343, 7.45], [0.002, 1.269, 5.891], [3.533, 9.895, 5.041], [0.899, 4.871, 9.049], [3.462, 3.5, 6.004], [7.404, 2.807, 5.94], [4.726, 8.61, 7.004], [8.807, 0.345, 8.452], [3.287, 2.171, 5.097], [0.897, 8.624, 13.357], [3.953, 1.818, 8.152], [8.898, 1.912, 12.208], [2.821, 0.724, 5.644], [2.481, 3.91, 12.114], [9.991, 2.781, 5.484], [4.558, 5.586, 12.173], [9.069, 2.975, 7.953], [6.997, 8.91, 13.373], [6.768, 6.92, 7.204], [9.789, 1.638, 8.511], [0.836, 6.633, 6.464], [1.493, 3.023, 13.018], [7.237, 9.408, 6.958], [4.745, 8.914, 11.524], [10.217, 2.054, 10.004], [1.047, 1.593, 12.223], [3.229, 7.18, 5.39], [1.272, 0.677, 5.13], [9.61, 5.874, 11.731], [6.12, 2.64, 11.576], [6.182, 8.445, 9.24], [3.546, 5.34, 20.165], [9.507, 5.188, 20.257], [1.199, 1.314, 19.463], [10.349, 5.252, 23.856], [2.292, 5.257, 23.896], [7.86, 3.509, 22.088], [1.616, 0.138, 13.928], [1.144, 0.002, 23.476], [10.034, 9.174, 17.483], [10.386, 3.501, 21.899], [2.293, 8.751, 23.896], [8.893, 6.816, 18.342], [5.093, 5.263, 23.837], [10.089, 0.078, 19.225], [3.724, 8.756, 22.361], [10.411, 3.294, 19.759], [2.705, 5.19, 18.083], [1.428, 3.71, 18.536], [5.095, 1.763, 23.839], [1.161, 9.21, 19.548], [10.386, 7.003, 21.9], [5.135, 7.008, 21.879], [1.202, 6.565, 18.555], [3.732, 7.029, 17.906], [8.977, 5.259, 22.384], [3.814, 8.727, 20.287], [8.976, 1.759, 22.383], [1.144, 7.004, 23.478], [7.862, 7.011, 22.088], [6.385, 0.011, 23.471], [5.094, 8.76, 23.835], [4.884, 3.75, 16.128], [1.145, 3.503, 23.478], [2.606, 0.003, 22.078], [5.134, 3.506, 21.883], [2.732, 4.285, 16.293], [5.531, 3.346, 14.303], [9.187, 3.579, 18.194], [6.386, 3.51, 23.47], [8.004, 0.104, 18.345], [2.197, 0.092, 15.899], [7.534, 5.261, 23.9], [3.84, 1.774, 20.242], [2.608, 3.506, 22.081], [10.349, 8.759, 23.855], [7.949, 8.587, 18.278], [9.252, 1.725, 20.211], [2.296, 1.752, 23.895], [10.37, 0.309, 14.654], [6.386, 7.011, 23.468], [6.83, 3.61, 16.814], [6.036, 10.254, 13.376], [4.771, 6.965, 19.737], [7.963, 2.065, 17.63], [9.102, 8.771, 20.126], [3.725, 1.756, 22.364], [7.536, 1.762, 23.906], [7.858, 0.012, 22.089], [5.124, 3.425, 19.831], [7.534, 8.762, 23.901], [3.724, 5.258, 22.363], [2.762, 0.045, 19.873], [2.605, 7.006, 22.076], [8.976, 8.762, 22.382], [6.227, 7.636, 18.481], [4.836, 9.784, 15.978], [6.1, 5.314, 19.912], [5.133, 0.009, 21.882], [10.354, 1.753, 23.852], [10.384, -0.001, 21.896], [10.268, 7.047, 19.773], [9.022, 10.198, 15.922], [6.248, 7.676, 14.04], [7.613, 5.054, 18.45], [1.784, 8.43, 17.451], [3.328, 9.588, 13.68], [7.788, 1.241, 15.701], [6.734, 2.643, 19.177], [9.654, 8.289, 12.098], [1.988, 2.248, 14.351], [3.315, 10.169, 18.025], [6.059, 5.422, 13.613], [9.588, 4.506, 9.98], [8.5, 9.202, 13.85], [10.001, 1.255, 17.316], [4.453, 4.115, 18.119], [1.59, 2.38, 16.667], [7.582, 8.703, 16.353], [10.687, 3.928, 13.31], [4.155, 0.956, 12.096], [5.47, 7.771, 16.268], [7.198, 2.149, 13.562]]}, "run_times": ["melt and quench of 2 cells with the learned potential PET-MAD, 64 runs (164 atoms): 2,762 to 4,802 s each on 4 vCPUs (AMD EPYC, Intel Xeon).", "r²SCAN relaxation in VASP, 128 runs (164 atoms): 996 to 7,577 s each on 16 vCPUs (AMD EPYC, Intel Xeon).", "HSE06 single point in VASP, 4 runs (164 atoms): 1,537 to 2,194 s each on 16 vCPUs (AMD EPYC, Intel Xeon)."]}